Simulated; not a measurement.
{"formula": "Sr2RhIrN2", "space_group": "Pmmm", "property": "relaxed structure and formation energy", "method": {"name": "r²SCAN", "program": "dft", "known_error": "On compounds other than oxides and halides in our tests, it missed measured formation enthalpies by 0.06 eV per atom and volumes by 1.6% on average. Its competing phases and elements may have used any of our builds. Put on one zero, their energies agreed within 0.13 meV per atom in nine of ten, but about one magnetic run in fifty ended in another state."}, "notes": ["A learned potential took the relaxation's first steps, and DFT finished it. No distortion of lower symmetry was looked for, except any that an order of spins or orbitals brings, so the crystal may be unstable against one.", "The values with spin–orbit coupling rest on a further run, with no atom moved. All the others leave it out.", "The hull is built from a list of measured and predicted phases of these elements, in the same method. Most of those were relaxed by a learned potential and then loosely by DFT, which in a few left the potential's cell as it was.", "In our tests the cohesive energies of 22 transition metals missed by 0.4 eV per atom on average, and a compound carries its elements' errors in proportion.", "The states at the Fermi level are averaged over about 0.1 eV.", "A label such as N1 counts that element's sites, in the structure's order.", "The formation energy is relative to fcc Sr (ferromagnetic in r²SCAN, unlike the real metal; the moments lower that metal by about 8 meV per Sr atom), fcc Rh, fcc Ir and N₂ molecules.", "Our list of phases has no other structure of this formula, so none was compared."], "values": {"formation_energy_eV_per_atom": -0.69, "energy_above_hull_meV_per_atom": 0, "cohesive_energy_eV_per_atom": 4.98, "band_gap_eV": 0.0, "states_at_fermi_level_per_eV_per_atom": 0.31, "unenhanced_sommerfeld_coefficient_mJ_per_K2_per_mol_of_atoms": 0.73, "density_g_per_cm3": 7.45, "volume_Å3_per_atom": 18.52, "magnetic_order": "none", "formation_energy_with_spin_orbit_eV_per_atom": -0.686, "band_gap_with_spin_orbit_eV": 0.0, "states_at_fermi_level_with_spin_orbit_per_eV_per_atom": 0.32, "dimensions_of_bonding": 3, "is_polar": false, "nearest_neighbours_Å": {"Ir–N": 1.87, "Rh–N": 1.89, "Sr–N": 2.7}, "neighbours": {"Sr": "4 N (2 at 2.70 and 2 at 2.74 Å), 4 Rh at 3.30 Å and 4 Ir at 3.31 Å", "Rh": "2 N at 1.89 Å (180° apart) and 8 Sr at 3.30 Å", "Ir": "2 N at 1.87 Å (180° apart) and 8 Sr at 3.31 Å", "N1": "2 Rh at 1.89 Å (180° apart) and 4 Sr at 2.70 Å [NRh₂Sr₄ octahedron]", "N2": "2 Ir at 1.87 Å (180° apart) and 4 Sr at 2.74 Å [NIr₂Sr₄ octahedron]"}, "shortest_distances_of_other_pairs_Å": {"Sr–Sr": 3.74, "Rh–Rh": 3.74, "Ir–Ir": 3.74, "Rh–Ir": 3.94}, "lowest_mixture_of_other_formulas": [{"formula": "SrIrN", "space_group": "P4_2/mmc", "share_of_atoms": 0.5, "formation_energy_eV_per_atom": -0.721, "structure_is_from": "OQMD"}, {"formula": "SrRhN", "space_group": "P4_2/mmc", "share_of_atoms": 0.5, "formation_energy_eV_per_atom": -0.658, "structure_is_from": "Alexandria"}], "energy_above_that_mixture_meV_per_atom": 0}, "structure": {"cell": {"a": 3.737, "b": 3.777, "c": 7.871}, "sites": [["Sr", "2q", 0, 0, 0.2485], ["Rh", "1f", 0.5, 0.5, 0], ["Ir", "1h", 0.5, 0.5, 0.5], ["N", "1b", 0.5, 0, 0], ["N", "1g", 0, 0.5, 0.5]], "relaxed_in": "r²SCAN", "before_relaxation": {"source": "a calculated one from the Open Quantum Materials Database", "space_group": "Pmmm", "cell": {"a": 3.768, "b": 3.818, "c": 7.721}, "sites": [["Sr", "2q", 0, 0, 0.2481], ["Rh", "1f", 0.5, 0.5, 0], ["Ir", "1h", 0.5, 0.5, 0.5], ["N", "1b", 0.5, 0, 0], ["N", "1g", 0, 0.5, 0.5]]}}, "notes_on_the_results": {"notes": ["Through its 4 N, Sr shares edges with 2 Sr, and corners with 8 Sr (Sr–N–Sr 87 to 180°). That count leaves out Rh and Ir.", "The relaxed crystal is itself among the listed phases, one from OQMD.", "No lower state came from starting with parallel or opposed spins."]}, "run_times": {"relaxation_and_ground_state": ["The learned potential PET-MAD, first guess at the structure, which DFT may not use (6 atoms): 12 s on 4 vCPUs (AMD EPYC).", "r²SCAN single point, 14 runs: from 7 s (6 atoms, 72 k-points, spin-polarised) to 34 s (12 atoms, 160 k-points, spin-polarised, light settings) on 4 vCPUs (AMD EPYC), summing to 3.5 min.", "r²SCAN relaxation (6 atoms, 360 k-points, 6 steps): 19 s on 4 vCPUs (AMD EPYC).", "r²SCAN relaxation (6 atoms, 800 k-points, 4 steps): 12 s on 16 vCPUs (AMD EPYC).", "r²SCAN single point with band energies (6 atoms, 384 k-points, bands at 350 k-points): 6 s on 16 vCPUs (AMD EPYC).", "r²SCAN single point with density of states (6 atoms, 160 k-points, 1,280-point k-mesh for the density of states): 16 s on 4 vCPUs (AMD EPYC).", "r²SCAN+SOC single point with density of states (6 atoms, 160 k-points, 1,280-point k-mesh for the density of states): 18 s on 16 vCPUs (AMD EPYC).", "Together these used 27 vCPU-minutes."]}}